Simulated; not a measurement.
{"formula": "Ba5Sb2", "space_group": "C2/c", "property": "magnetic ground state among collinear orders", "method": {"name": "r²SCAN+rVV10", "program": "dft", "known_error": "On insulators without a U in our tests, it told rightly whether a magnet has a net moment or is an antiferromagnet in 124 of 135, missed measured ordered moments by 0.4 μB on average, and gave an order to 9 of 22 that really have none. Its competing phases and elements may have used any of our builds. Put on one zero, their energies agreed within 0.13 meV per atom in nine of ten, but about one magnetic run in fifty ended in another state."}, "notes": ["The moments are spins alone, and a site's is that within a sphere whose radius is about 0.4 of its atom's shortest bond.", "A label such as Ba1 counts that element's sites, in the structure's order.", "The values leave out spin–orbit coupling."], "caution": "Some of these results are doubtful; see the notes after them.", "values": {"magnetic_order": "ferrimagnetic", "kind_of_order_is_decided_in_this_method": false, "net_moment_μB_per_formula_unit": 0.0, "site_moments_μB": {"Ba1": 0.06, "Ba2": [0.13, -0.03], "Ba3": -0.06}, "list_of_orders": [{"order": "weak moments", "energy_meV_per_magnetic_atom": -34}, {"order": "parallel spins", "energy_meV_per_magnetic_atom": -27}, {"order": "spins opposed in none of the Ba3–Ba3 pairs at 4.10 Å, none of the Ba2–Ba3 pairs at 4.22 Å and all of the Ba3–Ba3 pairs at 4.27 Å", "energy_meV_per_magnetic_atom": -14.2}, {"order": "spins opposed in all of the Ba3–Ba3 pairs at 4.10 Å, all of the Ba2–Ba3 pairs at 4.22 Å and none of the Ba3–Ba3 pairs at 4.27 Å", "energy_meV_per_magnetic_atom": -9.9}, {"order": "parallel spins (0.2 μB on Ba)", "energy_meV_per_magnetic_atom": 0}]}, "structure": {"cell": {"a": 18.626, "b": 7.759, "c": 9.26, "beta": 97.64}, "sites": [["Ba", "4e", 0, 0.1036, 0.25], ["Ba", "8f", 0.088, 0.3864, 0.9247], ["Ba", "8f", 0.2219, 0.0828, 0.3206], ["Sb", "8f", 0.1067, 0.1888, 0.5869]], "relaxed_in": "r²SCAN+rVV10", "starting_structure": "a calculated one from the Alexandria database"}, "ground_state": {"method": "r²SCAN+rVV10", "program": "dft", "energy_above_hull_meV_per_atom": 25}, "notes_on_the_results": {"notes": ["By their coarse meshes of k-points, the list's energies can be several meV off.", "The magnetic order is undecided, since a rougher run with opposed spins, which are slight within the atomic spheres, ended near or below parallel spins and wasn't followed up. The values are for the lowest of the other states. Spins are opposed in all of the Ba2–Ba3 pairs at 4.27 Å and in all at 4.46 Å.", "This is the lowest state, but for one that is told of below, found from 53 collinear starts. The list's distances and energies, per magnetic atom, are from rougher runs with fewer k-points, on the structure relaxed from parallel spins. With the two compared states relaxed and with the full k-points, the best other state whose large spins aren't parallel (spins opposed in all of the Ba3–Ba3 pairs at 4.10 Å, all of Ba2–Ba3 at 4.22 Å and none of Ba3–Ba3 at 4.27 Å) lies 30 meV per magnetic atom higher. The list leaves out further states, from −18.1 up. One rougher run, whose opposed spins are slight within the atomic spheres, ended 34 meV per magnetic atom below parallel spins, and isn't counted among the other states. So parallel spins may lead by less or not at all. The atoms that count as magnetic here are 2/5 of the Ba.", "In its magnetic order, a distortion shifts atoms by up to 0.04 Å, which is averaged out in the structure that is given.", "In r²SCAN+rVV10, a gap as narrow as this crystal's is often half the real one, or less."]}}